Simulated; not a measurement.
{"formula": "PbAs2O6", "space_group": "P-31m", "property": "point defect", "of": {"defect": "interstitial O"}, "method": {"name": "HSE06 supercell at one k-point, with the atoms held where r²SCAN left them after a search in PBEsol, and corrected for its size", "program": "VASP 6.6.1, with our DFT code for the band gap and the permittivities, and pydefect 0.10.1 for the correction"}, "notes": ["Charges from +4 to −2 were calculated, in a supercell of 72 atoms whose images lie 9.8 Å apart. There, at one mean-value k-point, away from Γ, VASP relaxed 22 defect structures with PBEsol, and then, with r²SCAN, the best at each charge that the defect held. A relaxation stops, often at its first step in the second functional, once it is predicted to gain under 4 meV more in the first or 8 meV in the second, and that gain is counted. One that runs out of steps may have up to 50 meV left. The size correction (after Kumagai and Oba) uses a static permittivity of 15 to 26 by axis.", "Each charge's spin was chosen at a k-point that splits degenerate levels, and in PBEsol unless another came close there, so a higher one may be the true one. Only its likeliest places were calculated, so a lower one may have been missed. Only the nearest neighbours are listed, so longer bonds may be left out.", "In such a compound of Pb, HSE06's gap may be too wide as well as too narrow, and the levels' depths err with it.", "The remaining notes are on the crystal's structure and ground state.", "The gap in r²SCAN is typically 20 to 30% too narrow, by our tests.", "With spin–orbit coupling a gap in r²SCAN is usually too narrow, so it needn't be nearer the real one than the gap without."], "caution": "Some of these results are doubtful; see the notes after them.", "values": {"host_band_gap_eV": 3.86, "stable_charges": [1, 0, -2], "further_charges_may_be_stable": true, "transition_levels": [{"charges": "+1/0", "above_valence_band_eV": 0.36, "below_conduction_band_eV": 3.5}, {"charges": "0/-2", "above_valence_band_eV": 2.35, "below_conduction_band_eV": 1.51}]}, "structure": {"cell": {"a": 4.889, "c": 5.528}, "sites": [["Pb", "1a", 0, 0, 0], ["As", "2d", "1/3", "2/3", 0.5], ["O", "6k", 0.3841, 0, 0.3127]], "relaxed_in": "r²SCAN", "starting_structure": "a calculated one from the Materials Project"}, "ground_state": {"method": "r²SCAN", "program": "our DFT code", "energy_above_hull_meV_per_atom": 0, "magnetic_order": "none"}, "notes_on_the_results": {"notes": ["VASP then ran HSE06 on four of the defect's structures and on the perfect cell, with the atoms held. Those are the states that were stable in r²SCAN or might become so, and the hybrid hasn't tested any other charge. The valence-band top is the perfect cell's highest level, moved by r²SCAN's step from its k-point to the true top, and the gap of 3.9 eV is HSE06's by our DFT code. These values leave out spin–orbit coupling, which narrows the ground state's gap by 0.17 eV.", "As the Fermi level rises through the gap, the defect's charge goes from +1 to 0, then −2. (+1/0) lies 0.36 eV above the valence-band top and 3.50 eV below the conduction-band bottom. (0/−2) lies 2.35 eV above the valence-band top and 1.51 eV below the conduction-band bottom. It takes more than one electron at once, but there the charge −1 lies 0.02 eV higher, so near that a negative U isn't shown.", "Counting from the valence-band top, the study from r²SCAN's energies, in the same gap, has (+1/0) at 0.44 eV; (0/−1) at 2.22 eV; (−1/−2) at 2.30 eV.", "At a charge of −2, it has 3 Pb at 2.27 Å and 6 O at 2.56 Å. At a charge of 0, it has 1 O at 1.47 Å. At a charge of +1, with one unpaired electron and 61% of the atoms' spin on one O and one Pb, it has 1 O at 1.40 Å.", "At a charge of +1, HSE06 leaves a force of 1.4 eV/Å, net of any in the perfect cell, on an atom, so that state might gain up to some tenths of an eV by relaxing."], "on_the_method": {"known_error": "This sort of defect wasn't checked systematically, but donors' levels deeper than 0.1 eV were 0.3 eV from measured ones on average, and anion vacancies' 0.5 eV."}}, "run_times": {"this_property": ["Our DFT code, r²SCAN single point (9 atoms, 81 k-points): 6 s on 4 vCPUs (Intel Xeon).", "Our DFT code, HSE06 single point with band energies (9 atoms, 4×4×4 k-mesh, bands at 1 k-point): 9 s on 16 vCPUs (Intel Xeon).", "Our DFT code, r²SCAN single point with band energies (9 atoms, 6×6×6 k-mesh, bands at 4 k-points): 6 s on 4 vCPUs (Intel Xeon).", "Our DFT code, r²SCAN DFPT Γ-point phonons, permittivity and Born charges with their ground state (9 atoms, 81 k-points, further k-points of its own for the field's response): 8 s on 16 vCPUs (AMD EPYC).", "pydefect, finite-size charge corrections, 26 runs: 2 to 5 s each on 4 vCPUs, summing to 85 s.", "Its runs, timed or not, include those on the perfect crystal, and the semilocal search for the defect's structures."]}}